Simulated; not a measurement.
{"formula": "Ti4FeIr5", "space_group": "P4/mmm", "property": "electric field gradients and quadrupole couplings", "method": {"name": "r²SCAN", "program": "dft", "known_error": "These runs use the DFT code's usual PAW data, as the ground state did."}, "notes": ["The gradients are for atoms at rest. Vzz is the tensor's principal value of largest size. A coupling is the size of eQVzz/h, for the isotope's tabulated quadrupole moment Q (Stone, IAEA, INDC(NDS)-0833, 2021). A site's number counts its element's sites in the structure's order.", "Spin–orbit coupling is left out, which can move the gradients at and beside Ir. In our tests it moved some heavy elements' by next to nothing, and Bi's in Bi₂Se₃ by over half.", "The gradients are those of the magnetic state, whose order, uneven filling of the orbitals or slight distortion can give a site a gradient or an asymmetry that the structure's symmetry forbids. Where it makes a site's atoms differ, the largest is given. An NQR line leaves out the hyperfine field of that order, which would split it.", "The remaining notes are on the crystal's structure and ground state.", "r²SCAN puts the magnetic metals Cr, Fe and Co too low in energy beside many of their compounds, so one that has been made can seem unstable, most of all where that element is among its competing phases.", "r²SCAN can give a metal moments that are too large, or that the real one lacks, and can choose the wrong order."], "caution": "Some of these results are doubtful; see the notes after them.", "values": {"sites": {"Ti1": {"Vzz_1e21_V_per_m2": 0.79, "asymmetry": 0.0, "isotope": "49Ti", "quadrupole_coupling_size_MHz": 4.72, "highest_NQR_line_MHz": 1.01}, "Ti2": {"Vzz_1e21_V_per_m2": 0.81, "asymmetry": 0.0, "isotope": "49Ti", "quadrupole_coupling_size_MHz": 4.83, "highest_NQR_line_MHz": 1.03}, "Fe": {"Vzz_1e21_V_per_m2": -6.08, "asymmetry": 0.0}, "Ir1": {"Vzz_1e21_V_per_m2": -15.9, "asymmetry": 0.0, "Vzz_axis": "along c (towards a neighbouring Ir)", "isotope": "191Ir", "quadrupole_coupling_size_MHz": 314, "highest_NQR_line_MHz": 157}, "Ir2": {"Vzz_1e21_V_per_m2": -25.2, "asymmetry": 0.0, "Vzz_axis": "along c (towards a neighbouring Ir)", "isotope": "191Ir", "quadrupole_coupling_size_MHz": 498, "highest_NQR_line_MHz": 249}, "Ir3": {"Vzz_1e21_V_per_m2": -17.0, "asymmetry": 0.0, "Vzz_axis": "along c (towards a neighbouring Ir)", "isotope": "191Ir", "quadrupole_coupling_size_MHz": 336, "highest_NQR_line_MHz": 168}}}, "structure": {"cell": {"a": 3.184, "c": 14.448}, "sites": [["Ti", "2g", 0, 0, 0.1881], ["Ti", "2g", 0, 0, 0.3971], ["Fe", "1a", 0, 0, 0], ["Ir", "1d", 0.5, 0.5, 0.5], ["Ir", "2h", 0.5, 0.5, 0.0966], ["Ir", "2h", 0.5, 0.5, 0.2972]], "relaxed_in": "r²SCAN", "starting_structure": "a calculated one from the Alexandria database"}, "ground_state": {"method": "r²SCAN", "program": "dft", "energy_above_hull_meV_per_atom": 86, "magnetic_order": "ferromagnetic", "kind_of_order_is_decided_in_this_method": false}, "notes_on_the_results": {"notes": ["By Löwdin's projections in the DFT code, Ir1's d orbitals hold 8.02 electrons, and dxy + dx²−y² − (dxz + dyz)/2 − dz² is +0.07, with z along the axis of Vzz; Ir2's d orbitals hold 8.06 electrons, and dxy + dx²−y² − (dxz + dyz)/2 − dz² is −0.02, with z along the axis of Vzz; Ir3's d orbitals hold 8.02 electrons, and dxy + dx²−y² − (dxz + dyz)/2 − dz² is +0.07, with z along the axis of Vzz. These counts move charge from anions to cations, so they compare only between sites with like neighbours, and to about 0.03 electron. A positive imbalance makes Vzz more positive, but uneven p orbitals, which aren't counted, often outweigh it.", "The gradient at Ir1, Ir2 and Ir3 is less sure than the known error says.", "At Ti1, Ti2 and Fe, a coarser mesh of k-points may change the gradient by up to a quarter, or by 0.04 × 10²¹ V/m² where it is small.", "The remaining notes are on the crystal's structure and ground state.", "The magnetic order is undecided, since the lowest states are too close to rank with confidence."]}, "run_times": {"this_property": ["r²SCAN single point with electric field gradients (10 atoms, 2,592 k-points, spin-polarised): 65 s on 16 vCPUs (Intel Xeon).", "r²SCAN single point with electric field gradients on a coarser k-mesh as a check (10 atoms, 1,176 k-points, spin-polarised): 98 s on 4 vCPUs (Intel Xeon).", "r²SCAN single point (10 atoms, 676 k-points, spin-polarised): 40 s on 16 vCPUs (Intel Xeon).", "Together these used 35 vCPU-minutes."]}}